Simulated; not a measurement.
{"case": "Tl in place of Ge or Si at the interface of Ge on Si₀.₂₅Ge₀.₇₅(001)", "method": "The results below are calculated by density functional theory, and not measured. Each follows the name of its functional. The learned potential PET-MAD relaxed 184 starting structures. From its lowest and displacements of the best, r²SCAN in our DFT code (PAW, 500 eV, Gaussian smearing of 0.1 eV) relaxed 23 to 0.02 eV/Å on a shifted 3×3 k-mesh, and gave the listed sites' values on 7×7. The cell keeps the clean superlattice's size. HSE06, also in our DFT code, ran on the whole cell at r²SCAN's structures. Its value is its difference from r²SCAN on 2×2, added to r²SCAN's. Taking that on 2×2 with another shift instead moves the energies and shifts that are given by up to 0.02 eV. For 4 of HSE06's sites our DFT code warned that a state with a gap or unpaired electrons might lie lower, which wasn't pursued. Band edges are the bulk crystal's in the same functional, placed in the cell by the potential at its atoms. For the lower density, only each region's lowest site, and any undistorted rival of a distorted one, were relaxed again by r²SCAN in a wider cell, with spin where they had it and values on 4×4. The meshes leave a change of under about 0.03 eV between the densities unresolved. A site has spin only where a moment is given. Nothing has spin–orbit coupling.", "check_against_measurements": "Eight partition energies, of B, P and As between Si or Ge and SiGe and of Be and Zn at junctions on GaAs and InP, were compared with values worked out from measured concentrations, after scaling to the measured alloy where that differed. r²SCAN had the preferred side right in all eight and missed them by 0.05 eV (root mean square), and HSE06 by 0.07 eV, against 0.12 eV for guessing no preference. Arsenic was tested only against Ge, and the values on Si are means over two ordered alloys, of which that with 25% Ge gave P no preference. No measurement tested the segregation energies to the interface itself, the shifts, the offsets, any interstitial, any other dopant or host, or any other sort of junction.", "numerical_checks": "In 13 cases at such junctions, r²SCAN single points in VASP came within 0.02 eV of our DFT code's for one segregation energy each and any shift, and a finer k-mesh moved those by up to 0.02 eV. A longer search found no lower site for that energy. In eight more, with Li, Na, Cu, Br, Tl, Pb, Sc and Cd, r²SCAN in VASP came within 0.03 eV.", "limits": "This is one ordered interface at 0 K, with one dopant atom in each cell. It has no steps, dislocations, vacancies, clusters or second phases, which can dominate a real sample, and nothing tests whether so much of the dopant would dissolve.", "interface": "Calculated figures here are r²SCAN's, unless another method is named. The cell is a coherent (001) superlattice of 28 Å of Si₀.₂₅Ge₀.₇₅ and 29 Å of Ge, in the diamond structure, at r²SCAN's lattice constant of Si₀.₂₅Ge₀.₇₅ (a = 5.610 Å). The Ge is compressed by 1.2% in the plane. The Si₀.₂₅Ge₀.₇₅ is an ordered stand-in for the random alloy, in which every atom has one Si and three Ge neighbours. Its planes come in pairs, alternately of pure Ge and half Si, and it ends at both faces in one plane of pure Ge. The atoms and the period were relaxed in r²SCAN from the ideal lattice's sites. No intermixed or stepped interface was tried, and there are no dislocations.", "definitions": "The segregation energy is that of the cell with Tl on the lowest site found at the interface, less that with it on the lowest found in one side's interior, both in place of Ge or Si. It is negative where the dopant prefers the interface, which reaches from about 3.7 Å under the boundary to 2.9 Å over it. The boundary is the height at which Si₀.₂₅Ge₀.₇₅, below, meets Ge. The energies in sites count from that lowest site at the interface. Every cell is neutral and has one dopant, so in an interior too the dopants form a sheet. Its carriers can pass to the other side, 1 to 2 nm away, so that reference isn't a bulk crystal's at a set Fermi level. The shift is the rise that the dopant gives to the bands of Ge against those of Si₀.₂₅Ge₀.₇₅, from the electrostatic potential at each side's deep atoms, followed along its slope to the boundary. Only one of the cell's two interfaces is doped. An offset is the edge of Ge less that of Si₀.₂₅Ge₀.₇₅. Tl was also tried as an interstitial, with DFT only where the potential put that near the lowest. Sites that replace different atoms are compared at the chemical potentials that the crystals SiGe₃ and Ge set.", "warnings": ["The alloy is one ordered arrangement. In r²SCAN two such alloys on Si departed from a steady trend with Ge by about 0.1 eV in the conduction offset and 0.06 eV in donors' energies, so smaller values needn't have a random alloy's sign."], "dopant_density_in_1e14_per_cm2": 1.59, "segregation_energy_eV": {"from the interior of Si₀.₂₅Ge₀.₇₅": {"r2SCAN": -0.1, "HSE06": -0.09}, "from the interior of Ge": {"r2SCAN": 0.01, "HSE06": 0.01}}, "band_offset_shift_eV": {"r2SCAN": null, "HSE06": null}, "lowest_site_at_the_interface": {"relaxed_in": "r2SCAN", "place": "the second atomic layer of Ge", "sort": "in place of Ge", "height_over_the_boundary_A": 2.1, "neighbours": "4 Ge at 2.58 to 2.59 Å", "replaces_atom": 85}, "partition_energy_eV": {"inside Ge less inside Si₀.₂₅Ge₀.₇₅": {"r2SCAN": -0.11, "HSE06": -0.11}}, "band_offsets_eV": {"r2SCAN": {"clean": {"valence": 0.2, "conduction": 0.07}}, "HSE06": {"clean": {"valence": 0.21, "conduction": 0.06}}}, "at_a_lower_density_in_r2SCAN": {"dopant_density_in_1e14_per_cm2": 0.79, "segregation_energy_eV": {"from the interior of Si₀.₂₅Ge₀.₇₅": -0.09, "from the interior of Ge": 0.03}, "band_offset_shift_eV": null, "neighbours_at_the_interface": "4 Ge at 2.58 to 2.59 Å"}, "sites": [{"relaxed_in": "r2SCAN", "place": "the interior of Si₀.₂₅Ge₀.₇₅", "sort": "in place of Ge", "height_over_the_boundary_A": -16.1, "neighbours": "1 Si at 2.53 Å and 3 Ge at 2.58 to 2.61 Å", "replaces_atom": 33, "counts_as_the_interface": false, "energy_eV": {"r2SCAN": 0.12}}, {"relaxed_in": "r2SCAN", "place": "the interior of Si₀.₂₅Ge₀.₇₅", "sort": "in place of Si", "height_over_the_boundary_A": -14.7, "neighbours": "1 Si at 2.53 Å and 3 Ge at 2.58 to 2.61 Å", "replaces_atom": 37, "counts_as_the_interface": false, "energy_eV": {"r2SCAN": 0.1, "HSE06": 0.09}}, {"relaxed_in": "r2SCAN", "place": "the sixth atomic layer of Si₀.₂₅Ge₀.₇₅", "sort": "in place of Si", "height_over_the_boundary_A": -7.8, "neighbours": "1 Si at 2.53 Å and 3 Ge at 2.58 to 2.60 Å", "replaces_atom": 57, "counts_as_the_interface": false, "energy_eV": {"r2SCAN": 0.1}}, {"relaxed_in": "r2SCAN", "place": "the third atomic layer of Si₀.₂₅Ge₀.₇₅", "sort": "in place of Ge", "height_over_the_boundary_A": -3.4, "neighbours": "1 Si at 2.52 Å and 3 Ge at 2.58 to 2.59 Å", "replaces_atom": 71, "counts_as_the_interface": true, "energy_eV": {"r2SCAN": 0.14}, "band_offset_shift_eV": {"r2SCAN": null}}, {"relaxed_in": "r2SCAN", "place": "the second atomic layer of Si₀.₂₅Ge₀.₇₅", "sort": "in place of Si", "height_over_the_boundary_A": -2.2, "neighbours": "1 Si at 2.52 Å and 3 Ge at 2.58 to 2.61 Å", "replaces_atom": 73, "counts_as_the_interface": true, "energy_eV": {"r2SCAN": 0.08}, "band_offset_shift_eV": {"r2SCAN": null}}, {"relaxed_in": "r2SCAN", "place": "the first atomic layer of Si₀.₂₅Ge₀.₇₅", "sort": "in place of Ge", "height_over_the_boundary_A": -0.8, "neighbours": "1 Si at 2.52 Å and 3 Ge at 2.58 to 2.61 Å", "replaces_atom": 77, "counts_as_the_interface": true, "energy_eV": {"r2SCAN": 0.08}, "band_offset_shift_eV": {"r2SCAN": null}}, {"relaxed_in": "r2SCAN", "place": "the first atomic layer of Ge", "sort": "in place of Ge", "height_over_the_boundary_A": 0.7, "neighbours": "4 Ge at 2.58 to 2.60 Å", "replaces_atom": 81, "counts_as_the_interface": true, "energy_eV": {"r2SCAN": 0.02, "HSE06": 0.02}, "band_offset_shift_eV": {"r2SCAN": null, "HSE06": null}}, {"relaxed_in": "r2SCAN", "place": "the second atomic layer of Ge", "sort": "in place of Ge", "height_over_the_boundary_A": 2.1, "neighbours": "4 Ge at 2.58 to 2.59 Å", "replaces_atom": 85, "counts_as_the_interface": true, "energy_eV": {"r2SCAN": 0.0, "HSE06": 0.0}, "band_offset_shift_eV": {"r2SCAN": null, "HSE06": null}}, {"relaxed_in": "r2SCAN", "place": "the interior of Ge", "sort": "in place of Ge", "height_over_the_boundary_A": 13.6, "neighbours": "4 Ge at 2.59 Å", "replaces_atom": 117, "counts_as_the_interface": false, "energy_eV": {"r2SCAN": -0.01, "HSE06": -0.01}}], "change_in_an_electrons_potential_energy": {"about": "In r²SCAN, with the dopant on that lowest site: the median over the other atoms in slices of 4 Å, against the deep atoms of Si₀.₂₅Ge₀.₇₅.", "height_over_the_boundary_A": [-26, -22, -18, -14, -11, -6, -2, 2, 6, 10, 14, 18, 22, 26], "eV": [-0.02, -0.02, -0.01, 0.0, 0.01, 0.03, 0.06, 0.03, 0.03, -0.01, -0.02, -0.02, -0.03, -0.03]}, "why_null": ["For r²SCAN's shift, HSE06's shift, the lower density's shift and a shift in sites: the doped cell has a partly filled band or bent bands, so that the shift depends on where it's read."], "structures": {"about": "Cartesian positions in Å, both relaxed in r²SCAN. The doped one has the lowest site at the interface, and began from PET-MAD's relaxed structure. Atoms count from 1.", "cell": [[7.9337, 0.0, 0.0], [0.0, 7.9337, 0.0], [0.0, 0.0, 56.6369]], "boundary_z": 28.04, "clean": ["Ge 3.970 2.015 0.713", "Ge 0.004 5.982 0.713", "Ge 3.971 5.920 0.713", "Ge 0.004 1.953 0.713", "Si 0.030 0.001 2.122", "Si 3.997 3.967 2.122", "Ge 3.938 0.001 2.108", "Ge -0.028 3.967 2.108", "Si 1.968 0.000 3.495", "Si 5.935 3.967 3.495", "Ge 5.970 0.001 3.479", "Ge 2.004 3.967 3.479", "Ge 1.986 1.965 4.889", "Ge 5.952 5.932 4.889", "Ge 1.985 5.969 4.889", "Ge 5.952 2.003 4.889", "Ge 3.969 2.007 6.322", "Ge 0.002 5.974 6.322", "Ge 3.969 5.927 6.322", "Ge 0.002 1.960 6.322", "Si 0.023 0.000 7.724", "Si 3.990 3.967 7.724", "Ge 3.944 0.000 7.723", "Ge -0.023 3.967 7.723", "Si 1.964 0.000 9.097", "Si 5.931 3.967 9.097", "Ge 5.973 0.000 9.094", "Ge 2.006 3.967 9.094", "Ge 1.984 1.962 10.497", "Ge 5.951 5.929 10.497", "Ge 1.984 5.972 10.497", "Ge 5.950 2.005 10.497", "Ge 3.967 2.005 11.931", "Ge 0.001 5.972 11.931", "Ge 3.967 5.928 11.930", "Ge 0.000 1.961 11.930", "Si 0.020 0.000 13.332", "Si 3.988 3.967 13.331", "Ge 3.945 0.000 13.333", "Ge -0.022 3.967 13.333", "Si 1.962 0.000 14.704", "Si 5.929 3.967 14.705", "Ge 5.972 -0.001 14.704", "Ge 2.006 3.966 14.704", "Ge 1.983 1.961 16.106", "Ge 5.949 5.928 16.106", "Ge 1.982 5.972 16.105", "Ge 5.949 2.005 16.106", "Ge 3.966 2.004 17.539", "Ge -0.001 5.971 17.539", "Ge 3.966 5.928 17.539", "Ge -0.001 1.961 17.539", "Si 0.019 0.000 18.939", "Si 3.986 3.966 18.939", "Ge 3.944 -0.001 18.942", "Ge -0.023 3.966 18.942", "Si 1.960 -0.001 20.312", "Si 5.927 3.966 20.312", "Ge 5.972 -0.001 20.313", "Ge 2.005 3.966 20.313", "Ge 1.981 1.960 21.714", "Ge 5.948 5.926 21.714", "Ge 1.981 5.973 21.714", "Ge 5.948 2.006 21.714", "Ge 3.964 2.002 23.147", "Ge -0.003 5.969 23.147", "Ge 3.964 5.931 23.147", "Ge -0.003 1.964 23.147", "Si 0.015 0.000 24.541", "Si 3.982 3.966 24.541", "Ge 3.946 -0.001 24.557", "Ge -0.021 3.966 24.557", "Si 1.952 -0.001 25.914", "Si 5.919 3.966 25.914", "Ge 5.978 -0.001 25.928", "Ge 2.011 3.966 25.929", "Ge 1.978 1.952 27.324", "Ge 5.945 5.919 27.324", "Ge 1.978 5.980 27.323", "Ge 5.945 2.013 27.323", "Ge 3.962 1.975 28.755", "Ge -0.005 5.942 28.755", "Ge 3.962 5.959 28.755", "Ge -0.005 1.992 28.755", "Ge -0.013 0.000 30.176", "Ge 3.954 3.967 30.176", "Ge 3.972 0.000 30.192", "Ge 0.005 3.967 30.192", "Ge 1.976 0.000 31.605", "Ge 5.943 3.967 31.606", "Ge 5.951 0.000 31.622", "Ge 1.984 3.967 31.621", "Ge 1.980 1.980 33.043", "Ge 5.947 5.946 33.044", "Ge 1.980 5.954 33.043", "Ge 5.947 1.987 33.043", "Ge 3.964 1.982 34.473", "Ge -0.003 5.949 34.473", "Ge 3.964 5.952 34.473", "Ge -0.003 1.985 34.473", "Ge -0.004 0.001 35.902", "Ge 3.963 3.967 35.901", "Ge 3.966 0.000 35.904", "Ge -0.001 3.967 35.904", "Ge 1.981 0.000 37.332", "Ge 5.948 3.967 37.331", "Ge 5.949 0.000 37.334", "Ge 1.982 3.967 37.334", "Ge 1.982 1.983 38.762", "Ge 5.948 5.950 38.762", "Ge 1.981 5.951 38.762", "Ge 5.948 1.984 38.762", "Ge 3.965 1.984 40.192", "Ge -0.002 5.950 40.192", "Ge 3.965 5.951 40.192", "Ge -0.002 1.984 40.192", "Ge -0.001 0.000 41.621", "Ge 3.966 3.967 41.622", "Ge 3.966 0.000 41.622", "Ge -0.001 3.967 41.622", "Ge 1.983 0.001 43.051", "Ge 5.950 3.967 43.052", "Ge 5.950 0.001 43.051", "Ge 1.983 3.968 43.051", "Ge 1.983 1.985 44.481", "Ge 5.950 5.951 44.481", "Ge 1.983 5.951 44.481", "Ge 5.950 1.984 44.481", "Ge 3.966 1.984 45.911", "Ge 0.000 5.951 45.911", "Ge 3.966 5.950 45.911", "Ge 0.000 1.983 45.911", "Ge 0.001 0.000 47.342", "Ge 3.968 3.967 47.342", "Ge 3.966 0.001 47.340", "Ge 0.000 3.967 47.340", "Ge 1.985 0.001 48.772", "Ge 5.952 3.968 48.772", "Ge 5.949 0.001 48.769", "Ge 1.983 3.968 48.769", "Ge 1.984 1.986 50.200", "Ge 5.951 5.953 50.200", "Ge 1.985 5.950 50.200", "Ge 5.951 1.983 50.200", "Ge 3.968 1.988 51.630", "Ge 0.001 5.955 51.630", "Ge 3.968 5.947 51.630", "Ge 0.001 1.980 51.630", "Ge 0.006 0.001 53.068", "Ge 3.972 3.967 53.068", "Ge 3.965 0.000 53.051", "Ge -0.002 3.968 53.052", "Ge 1.995 0.001 54.497", "Ge 5.961 3.967 54.498", "Ge 5.944 0.001 54.481", "Ge 1.976 3.968 54.481", "Ge 1.987 1.993 55.918", "Ge 5.954 5.960 55.918", "Ge 1.987 5.942 55.918", "Ge 5.954 1.975 55.918"], "doped": ["Ge 3.995 2.024 0.693", "Ge 0.028 5.991 0.693", "Ge 3.995 5.929 0.693", "Ge 0.028 1.963 0.693", "Si 0.055 0.010 2.099", "Si 4.022 3.977 2.099", "Ge 3.963 0.010 2.084", "Ge -0.004 3.977 2.084", "Si 1.992 0.010 3.468", "Si 5.959 3.977 3.468", "Ge 5.995 0.010 3.452", "Ge 2.028 3.977 3.452", "Ge 2.009 1.975 4.858", "Ge 5.976 5.942 4.858", "Ge 2.009 5.979 4.858", "Ge 5.976 2.012 4.858", "Ge 3.992 2.017 6.288", "Ge 0.025 5.983 6.287", "Ge 3.992 5.937 6.288", "Ge 0.025 1.970 6.287", "Si 0.046 0.010 7.685", "Si 4.013 3.977 7.686", "Ge 3.968 0.010 7.685", "Ge 0.001 3.977 7.685", "Si 1.987 0.010 9.055", "Si 5.954 3.977 9.055", "Ge 5.996 0.011 9.052", "Ge 2.029 3.977 9.052", "Ge 2.006 1.972 10.451", "Ge 5.974 5.940 10.451", "Ge 2.006 5.983 10.451", "Ge 5.974 2.015 10.451", "Ge 3.990 2.016 11.880", "Ge 0.023 5.983 11.882", "Ge 3.990 5.940 11.880", "Ge 0.023 1.972 11.882", "Si 0.043 0.011 13.280", "Si 4.010 3.978 13.276", "Ge 3.967 0.011 13.280", "Ge 0.000 3.978 13.280", "Si 1.985 0.011 14.649", "Si 5.950 3.978 14.646", "Ge 5.994 0.011 14.649", "Ge 2.029 3.978 14.646", "Ge 2.006 1.974 16.045", "Ge 5.969 5.938 16.045", "Ge 2.006 5.982 16.045", "Ge 5.969 2.018 16.046", "Ge 3.987 2.017 17.479", "Ge 0.021 5.979 17.472", "Ge 3.987 5.939 17.479", "Ge 0.021 1.977 17.472", "Si 0.040 0.011 18.860", "Si 4.007 3.978 18.879", "Ge 3.965 0.011 18.877", "Ge -0.002 3.978 18.877", "Si 1.974 0.010 20.234", "Si 5.950 3.977 20.247", "Ge 6.001 0.010 20.235", "Ge 2.024 3.977 20.249", "Ge 1.993 1.963 21.639", "Ge 5.976 5.944 21.639", "Ge 1.994 5.991 21.639", "Ge 5.976 2.010 21.639", "Ge 3.984 1.993 23.051", "Ge 0.018 5.982 23.082", "Ge 3.985 5.960 23.053", "Ge 0.018 1.971 23.083", "Si 0.034 0.009 24.486", "Si 4.004 3.976 24.399", "Ge 3.966 0.010 24.490", "Ge 0.001 3.977 24.491", "Si 1.976 0.009 25.857", "Si 5.900 3.975 25.793", "Ge 5.994 0.010 25.873", "Ge 2.073 3.976 25.809", "Ge 2.016 1.992 27.239", "Ge 5.942 5.898 27.235", "Ge 2.017 5.961 27.238", "Ge 5.944 2.055 27.236", "Ge 3.982 1.982 28.718", "Ge 0.012 5.861 28.604", "Ge 3.981 5.970 28.718", "Ge 0.013 2.089 28.606", "Tl 0.009 0.008 30.138", "Ge 3.976 3.976 30.145", "Ge 3.996 0.009 30.182", "Ge 0.026 3.977 30.138", "Ge 2.084 0.010 31.694", "Ge 5.966 3.976 31.580", "Ge 5.884 0.008 31.713", "Ge 2.003 3.977 31.596", "Ge 2.036 2.010 33.068", "Ge 5.938 5.935 33.069", "Ge 2.036 5.945 33.068", "Ge 5.938 2.017 33.068", "Ge 3.987 2.036 34.538", "Ge 0.020 5.956 34.469", "Ge 3.986 5.917 34.538", "Ge 0.020 1.998 34.469", "Ge 0.020 0.010 35.898", "Ge 3.988 3.977 35.994", "Ge 3.990 0.010 35.910", "Ge 0.023 3.977 35.910", "Ge 2.001 0.011 37.338", "Ge 5.993 3.978 37.371", "Ge 5.975 0.011 37.341", "Ge 1.984 3.977 37.374", "Ge 1.998 1.985 38.781", "Ge 5.981 5.969 38.781", "Ge 1.998 5.970 38.781", "Ge 5.982 1.986 38.781", "Ge 3.990 1.992 40.199", "Ge 0.023 5.970 40.215", "Ge 3.990 5.963 40.200", "Ge 0.023 1.985 40.216", "Ge 0.024 0.011 41.648", "Ge 3.991 3.977 41.626", "Ge 3.991 0.011 41.630", "Ge 0.024 3.978 41.631", "Ge 2.012 0.011 43.064", "Ge 5.973 3.978 43.056", "Ge 5.970 0.010 43.065", "Ge 2.009 3.977 43.057", "Ge 2.010 1.996 44.488", "Ge 5.973 5.959 44.488", "Ge 2.010 5.959 44.488", "Ge 5.973 1.996 44.488", "Ge 3.992 1.996 45.916", "Ge 0.025 5.960 45.913", "Ge 3.992 5.958 45.917", "Ge 0.025 1.994 45.913", "Ge 0.026 0.010 47.341", "Ge 3.993 3.977 47.346", "Ge 3.992 0.010 47.340", "Ge 0.025 3.977 47.340", "Ge 2.010 0.010 48.769", "Ge 5.979 3.977 48.771", "Ge 5.975 0.010 48.767", "Ge 2.007 3.977 48.769", "Ge 2.009 1.995 50.196", "Ge 5.977 5.962 50.196", "Ge 2.009 5.959 50.196", "Ge 5.977 1.992 50.196", "Ge 3.993 1.997 51.623", "Ge 0.026 5.965 51.623", "Ge 3.993 5.956 51.623", "Ge 0.026 1.989 51.623", "Ge 0.031 0.010 53.059", "Ge 3.998 3.977 53.058", "Ge 3.990 0.010 53.041", "Ge 0.023 3.977 53.041", "Ge 2.020 0.010 54.485", "Ge 5.986 3.976 54.484", "Ge 5.968 0.010 54.468", "Ge 2.001 3.977 54.468", "Ge 2.011 2.002 55.902", "Ge 5.978 5.969 55.902", "Ge 2.011 5.951 55.902", "Ge 5.978 1.984 55.902"]}, "run_times": ["r²SCAN relaxation in our DFT code, 24 runs (160 atoms): 164 to 698 s each on 16 vCPUs (AMD EPYC, Intel Xeon).", "search of the dopant's sites with the learned potential PET-MAD (160 atoms): 407 s on 16 vCPUs (AMD EPYC).", "r²SCAN single point in our DFT code, 12 runs (2 to 160 atoms): 6 to 106 s each on 16 vCPUs (AMD EPYC).", "r²SCAN single point in our DFT code, 19 runs (160 atoms): 230 to 580 s each on 32 vCPUs (AMD EPYC).", "HSE06 single point in our DFT code, 10 runs (160 atoms): 149 to 204 s each on 32 vCPUs (AMD EPYC, Intel Xeon).", "HSE06 single point in our DFT code, 2 runs (2 to 8 atoms): 11 to 18 s each on 16 vCPUs (AMD EPYC).", "r²SCAN relaxation in our DFT code, 4 runs (320 atoms): 189 to 431 s each on 32 vCPUs (AMD EPYC).", "r²SCAN single point in our DFT code, 4 runs (320 atoms): 336 to 913 s each on 60 vCPUs (AMD EPYC, Intel Xeon).", "r²SCAN band edges of a bulk crystal in our DFT code, 4 runs (2 to 8 atoms): 4 to 10 s each on 16 vCPUs (AMD EPYC).", "HSE06 band edges of a bulk crystal in our DFT code, 2 runs (2 to 8 atoms): 7 to 23 s each on 16 vCPUs (AMD EPYC)."]}